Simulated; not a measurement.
{"material": "amorphous Zn₆₁Sn₂₁In₁₈ oxide", "family": "amorphous oxide semiconductors", "design": {"base": "Zn", "second": "In", "second_percent": 18, "third": "Sn", "third_percent": 21, "fourth": null, "fourth_percent": 0}, "nominal_atomic_percent": {"In": 7.83, "O": 56.52, "Sn": 9.13, "Zn": 26.52}, "method": "One cell of this glass, which learned potentials quenched from the melt and DFT then relaxed. One cell's values scatter about the glass's. Springs kept the hot anions from pairing. So fast a quench leaves more disorder than a real glass has, and the composition may really crystallise or unmix. VASP then calculated the cells in r²SCAN+rVV10 at one k-point, without spin. A cell counts as relaxed if no force is over 0.15 eV/Å. A learned potential proposes how the ions follow a strain or a field, and directions in which it slides are pinned. That can leave one cell's modulus a fifth too high. The moduli are Voigt's averages, an upper bound. Neighbours are counted within 1.32 times the cation's usual distance to its three nearest anions, and their means are over the cations. The mean bond length averages each kind of bond's median. The formation energy is from the elements' crystals and molecules, whose runs had their own cutoff and k-meshes, with no correction. The electrons' responses are plain r²SCAN's. ε∞ is from our DFT code, by perturbation theory on a 3×3×3 mesh, with the cells as VASP had relaxed them. The ions' part of κ is VASP's, with Born charges from a finite field at one k-point. The spectrum is VASP's, of independent electrons on a 3×3×3 mesh, with the empty bands raised by HSE06's shift. Tauc's line is fitted where α is 30,000 to 200,000 per cm, and no gap is given where it ends well below the cells' lowest transitions. The index is at 633 nm, from our DFT code's ε∞, with that spectrum's dispersion.", "check_against_measurements": {"summary": "Against measurements on dense films and bulk glasses of oxides and oxynitrides, this method's mean error, and its root-mean-square error in a change, were: density 1% low and 5% (45 cases); Young's modulus 18% low and 21% (29 cases); index 1% high and 3% (34 cases); dielectric constant κ 3% low and 37% (76 cases); Tauc gap 13% low and 23% (31 cases, and 1 with no value). Over amorphous materials of all sorts, they were 1% high and 2% for 50 bond lengths, and 1% high and 13% for 53 coordination numbers. No formation energy or thermal conductivity was compared. Those cases had ε∞ from VASP's finite field at one k-point, so the index and κ with our DFT code's ε∞ haven't been compared with measurements.", "properties": {"density": {"bar": "met", "least_change_taken_as_resolved": "12%"}, "Young's modulus": {"bar": "missed, with an error in a change of 21% (23% among films), against a bar of 11% and 64% for predicting no change", "least_change_taken_as_resolved": "26%"}, "refractive index": {"bar": "missed, with an error in a change of 4.1% among films, against a bar of 3.5% and 19% for predicting no change", "least_change_taken_as_resolved": "7%"}, "dielectric constant κ": {"bar": "missed, with an error in a change of 37% (45% among films), against a bar of 15% and 90% for predicting no change", "least_change_taken_as_resolved": "57%"}, "mean bond length": {"bar": "missed, with an error in a change of 2.7% among films, against a bar of 2% and 22% for predicting no change", "least_change_taken_as_resolved": "4%"}, "mean coordination number": {"bar": "missed, with an error in a change of 13% (15% among films), against a bar of 10% and 69% for predicting no change", "least_change_taken_as_resolved": "17%"}}}, "atoms_in_the_cell": {"In": 8, "O": 57, "Sn": 9, "Zn": 27}, "density_g_per_cm3": 6.15, "youngs_modulus_gpa": 105.904, "mean_coordination": 4.818, "mean_bond_length_angstrom": 2.05, "formation_energy_ev_per_atom": -1.652, "static_dielectric_constant": 15.831, "refractive_index": 2.146, "bulk_modulus_gpa": 114.355, "shear_modulus_gpa": 39.351, "electronic_dielectric_constant": 4.323, "hse06_gap_between_levels_at_gamma_ev": 2.305, "failures": [], "structure_from_the_learned_potential": {"cubic_cell_side_angstrom": 10.814, "positions_angstrom": {"In": [[10.199, 2.552, 0.707], [6.854, 5.288, 7.799], [1.572, 1.724, 9.513], [10.597, 3.991, 3.779], [3.167, 1.44, 6.699], [5.971, 10.792, 4.711], [4.482, 1.246, 0.668], [3.098, 9.292, 4.658]], "O": [[1.461, 8.387, 6.324], [2.787, 8.286, 0.913], [0.288, 0.612, 1.27], [1.321, 2.497, 3.217], [9.973, 1.699, 5.018], [10.735, 5.817, 2.659], [8.463, 10.148, 0.181], [7.263, 0.345, 8.696], [3.134, 5.738, 6.095], [4.886, 6.77, 8.198], [2.584, 3.23, 8.401], [1.195, 10.565, 4.265], [5.463, 2.568, 10.011], [9.54, 2.575, 2.643], [3.806, 5.254, 10.345], [5.492, 4.574, 4.059], [7.668, 3.302, 8.641], [6.874, 1.384, 3.401], [5.328, 3.773, 7.37], [9.912, 8.031, 4.727], [1.673, 5.955, 8.273], [8.602, 4.225, 4.79], [7.522, 8.389, 8.401], [5.304, 7.144, 1.39], [6.888, 6.443, 6.095], [7.708, 7.185, 3.453], [6.655, 5.545, 9.876], [8.007, 1.971, 0.488], [0.908, 6.285, 0.21], [6.81, 1.53, 6.082], [7.046, 9.427, 5.853], [9.967, 10.368, 7.0], [1.39, 3.29, 0.206], [8.85, 7.493, 0.878], [0.458, 5.199, 5.42], [5.89, 10.587, 1.105], [1.484, 0.657, 7.632], [3.31, 10.636, 2.173], [10.636, 8.502, 9.253], [2.183, 7.651, 3.793], [2.801, 3.154, 5.658], [2.926, 0.408, 10.349], [3.883, 0.5, 4.973], [9.215, 4.326, 10.737], [5.106, 8.839, 10.174], [10.286, 1.878, 9.457], [10.753, 3.425, 7.274], [4.598, 0.737, 7.977], [2.923, 5.341, 2.305], [9.034, 5.65, 7.986], [0.315, 8.578, 1.819], [2.564, 8.722, 8.75], [5.026, 9.129, 3.649], [4.191, 8.701, 6.407], [6.353, 4.283, 1.619], [4.052, 2.514, 2.238], [9.047, 10.237, 3.052]], "Sn": [[6.255, 1.925, 7.968], [1.73, 4.416, 6.874], [1.67, 6.89, 2.039], [5.085, 6.779, 10.228], [3.035, 7.327, 7.314], [10.628, 0.876, 3.254], [4.635, 9.06, 1.678], [9.288, 8.177, 2.739], [7.156, 3.715, 10.736]], "Zn": [[0.828, 7.025, 5.003], [9.528, 4.89, 6.322], [3.942, 10.048, 9.066], [1.901, 4.936, 10.028], [0.829, 9.564, 7.891], [9.618, 3.814, 8.835], [8.1, 2.273, 4.785], [8.117, 10.06, 7.326], [8.727, 0.839, 9.824], [9.951, 9.004, 0.171], [7.181, 5.5, 4.237], [2.931, 1.357, 3.485], [7.965, 7.874, 5.234], [1.706, 10.082, 1.264], [2.396, 3.571, 1.891], [9.165, 7.439, 8.629], [5.968, 8.092, 6.997], [7.709, 0.408, 1.795], [5.875, 2.959, 2.948], [10.602, 1.455, 6.827], [1.528, 7.734, 9.98], [9.834, 5.878, 0.833], [10.753, 9.64, 5.391], [6.942, 9.494, 10.008], [4.433, 4.372, 5.601], [4.863, 5.469, 2.327], [4.298, 3.909, 9.078]]}}, "structure_relaxed_by_dft": {"cubic_cell_side_angstrom": 10.799, "positions_angstrom": {"In": [[10.179, 2.544, 0.702], [6.84, 5.292, 7.788], [1.576, 1.715, 9.498], [10.577, 3.999, 3.765], [3.167, 1.435, 6.687], [5.971, 10.776, 4.704], [4.481, 1.246, 0.658], [3.096, 9.296, 4.634]], "O": [[1.444, 8.369, 6.32], [2.788, 8.266, 0.904], [0.29, 0.612, 1.259], [1.314, 2.503, 3.211], [9.957, 1.673, 5.021], [10.706, 5.831, 2.666], [8.461, 10.139, 0.179], [7.24, 0.339, 8.687], [3.131, 5.728, 6.084], [4.864, 6.76, 8.183], [2.58, 3.218, 8.38], [1.201, 10.55, 4.269], [5.453, 2.564, 9.998], [9.524, 2.571, 2.64], [3.786, 5.249, 10.338], [5.49, 4.56, 4.048], [7.661, 3.301, 8.622], [6.87, 1.375, 3.393], [5.32, 3.767, 7.36], [9.893, 8.019, 4.729], [1.659, 5.939, 8.259], [8.596, 4.215, 4.782], [7.495, 8.357, 8.402], [5.3, 7.129, 1.395], [6.875, 6.428, 6.083], [7.683, 7.184, 3.443], [6.632, 5.537, 9.861], [8.001, 1.967, 0.474], [0.901, 6.269, 0.219], [6.789, 1.533, 6.072], [7.037, 9.414, 5.845], [9.944, 10.349, 7.015], [1.384, 3.276, 0.2], [8.829, 7.497, 0.87], [0.452, 5.192, 5.411], [5.887, 10.571, 1.102], [1.49, 0.647, 7.622], [3.309, 10.617, 2.18], [10.628, 8.497, 9.252], [2.19, 7.644, 3.792], [2.796, 3.144, 5.636], [2.906, 0.391, 10.351], [3.894, 0.512, 4.963], [9.208, 4.319, 10.714], [5.093, 8.827, 10.165], [10.28, 1.864, 9.43], [10.74, 3.42, 7.261], [4.59, 0.733, 7.971], [2.915, 5.337, 2.313], [9.016, 5.65, 7.981], [0.32, 8.574, 1.829], [2.569, 8.698, 8.74], [5.035, 9.113, 3.645], [4.176, 8.702, 6.387], [6.365, 4.282, 1.621], [4.051, 2.517, 2.222], [9.038, 10.222, 3.049]], "Sn": [[6.244, 1.924, 7.958], [1.727, 4.406, 6.851], [1.667, 6.884, 2.039], [5.067, 6.772, 10.216], [3.023, 7.321, 7.294], [10.62, 0.871, 3.252], [4.635, 9.046, 1.678], [9.275, 8.163, 2.739], [7.151, 3.712, 10.717]], "Zn": [[0.822, 7.017, 4.996], [9.51, 4.893, 6.319], [3.937, 10.031, 9.045], [1.878, 4.921, 10.005], [0.83, 9.551, 7.887], [9.615, 3.812, 8.816], [8.093, 2.262, 4.781], [8.096, 10.027, 7.329], [8.725, 0.825, 9.788], [9.964, 9.015, 0.186], [7.178, 5.491, 4.224], [2.935, 1.375, 3.483], [7.96, 7.855, 5.241], [1.72, 10.075, 1.233], [2.397, 3.571, 1.882], [9.153, 7.431, 8.647], [5.945, 8.091, 6.982], [7.701, 0.406, 1.784], [5.874, 2.95, 2.95], [10.581, 1.448, 6.838], [1.526, 7.708, 9.963], [9.81, 5.878, 0.816], [10.721, 9.637, 5.394], [6.933, 9.481, 10.007], [4.429, 4.365, 5.582], [4.857, 5.449, 2.321], [4.282, 3.91, 9.064]]}}, "run_times": ["r²SCAN response to a field in our DFT code, 4 runs (99 to 101 atoms): 27 to 36 s each on one H100."]}